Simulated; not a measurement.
{"formula": "Rb2EuCl4", "space_group": "I4/mmm", "property": "magnetocrystalline anisotropy and orbital moments", "method": {"name": "r²SCAN with spin–orbit coupling, in the projected form, by second variation, and then self-consistently", "program": "dft", "known_error": "On insulators of Gd and Eu in our tests, the results that passed our checks missed the measured anisotropy by up to 0.4 meV for each such atom. r²SCAN has no unique form for spins that can tilt. On 60 random magnets with small cells, in the DFT code but with older PAW data and coarser k-meshes, the spin–orbit part in its multicollinear form, which we trust less, differed from the projected form's by a median of 21%, and had the other sign for 6."}, "notes": ["These values belong to the calculated collinear order, which may well not be the real one, and another order would have others.", "A half-filled f shell has next to no orbital moment, so its own anisotropy is small. In our tests on gadolinium and on compounds of it and of europium, the results that passed our checks missed the measured anisotropy by up to 0.4 meV for each such atom in insulators, in r²SCAN, and by up to 1.8 in metals, in PBEsol. Semilocal functionals put europium's filled f levels too high, so where they come near the Fermi level the miss can be larger. In our tests on its compounds they mostly came so near that no result passed them.", "The anisotropy is for 0 K, and includes the dipolar energy. We haven't tested the orbital moments against measurements.", "The remaining notes are on the crystal's structure and ground state.", "r²SCAN can make the volume of a compound of divalent Eu 5% too small.", "r²SCAN puts europium's filled 4f states too high, so the real gap may be much wider than r²SCAN's.", "r²SCAN+rVV10 can choose the wrong magnetic order, or give one to a crystal that really has none."], "caution": "Some of these results are doubtful; see the notes after them.", "values": {"anisotropy_constant_MJ_per_m3": 0.24, "anisotropy_energy_meV_per_magnetic_atom": 0.38, "easy_axis": "c", "direction_is_clear_of_the_known_error": false, "spin_magnetisation_T": 0.33, "orbital_moments_μB": {"spins along c": {"Eu": -0.003}, "spins along a": {"Eu": 0.001}}}, "structure": {"cell": {"a": 5.51, "c": 16.507}, "sites": [["Rb", "4e", 0, 0, 0.3609], ["Eu", "2a", 0, 0, 0], ["Cl", "4c", 0, 0.5, 0], ["Cl", "4e", 0, 0, 0.17]], "relaxed_in": "r²SCAN+rVV10", "starting_structure": "a calculated one from the Open Quantum Materials Database"}, "ground_state": {"method": "r²SCAN+rVV10", "program": "dft", "energy_above_hull_meV_per_atom": 81, "magnetic_order": "ferromagnetic", "kind_of_order_is_decided_in_this_method": false}, "notes_on_the_results": {"notes": ["Spin–orbit coupling is added to the collinear state by second variation, and then self-consistently. In r²SCAN the spin moments within atomic spheres are Eu 6.82 μB. Without spin–orbit coupling, and on a rough k-mesh, the gap is about 0.9 eV. With the coupling, the narrowest in the self-consistent runs is 0.61 eV.", "The easy axis comes out as c. Spins at right angles to it, along a, cost 0.377 meV per magnetic atom more, so K = 0.241 MJ/m³, to within about 0.005 from the k-points and their smearing. K is less than semilocal functionals can miss by for half-filled f shells, so which direction is easier isn't settled.", "In meV per magnetic atom, the energy along a less that along c is made of +0.40 from spin–orbit coupling in second variation, +0.02 from making it self-consistent and −0.04 from the dipolar fields between the atoms (without a sample's shape). Half the change in each element's spin–orbit energy is Rb +0.00, Eu +0.44, Cl −0.01. That splits what two elements cause together equally between them, and would add up to the first part if second order were exact.", "Orbital moments are means over a site's atoms, projected on orthogonalised (Löwdin) atomic orbitals, in second variation, and positive where parallel to the atom's spin.", "The anisotropy field 2|K|/M would be 1.86 T and the hardness 1.69, but no field, magnetic hardness or energy product is given as a value, since K's sign isn't settled.", "The dipolar part is summed over the spin density of the run without spin–orbit coupling. It leaves out each atom's field on itself, taking an atom to be all the points that lie nearest to it.", "In its projected form, r²SCAN sees the spin density only along the direction that is being tested, so a tilt of the spins away from that direction has no exchange field.", "The finest k-mesh has 600 points, with a smearing of 0.05 eV. The directions are compared by their free energies at that smearing. The PAW data and the cutoff, of 396 eV, are the defaults of the DFT code.", "The remaining notes are on the crystal's structure and ground state.", "The magnetic order is undecided, since the lowest states are too close to rank with confidence."]}, "run_times": {"this_property": ["r²SCAN single point (7 atoms, 75 k-points, spin-polarised): 8 s on 8 vCPUs (Intel Xeon).", "NumPy and SciPy, dipolar sum over the spin density: 6 s on 8 vCPUs (Intel Xeon).", "r²SCAN single point with force-theorem magnetic anisotropy, continued from the converged state (7 atoms, 75 k-points, 600-point k-mesh for the non-self-consistent bands, spin-polarised): 37 s on 8 vCPUs (Intel Xeon).", "r²SCAN+SOC single point, 2 runs (7 atoms, 600 k-points, non-collinear): 39 to 58 s each on 8 vCPUs (Intel Xeon).", "Together these used 20 vCPU-minutes."]}}